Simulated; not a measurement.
{"formula": "RuOF", "space_group": "P4_12_12", "property": "electric field gradients and quadrupole couplings", "method": {"name": "r²SCAN", "program": "dft", "known_error": "These runs use's own PAW data, which differ from the ground state's."}, "notes": ["The gradients are for atoms at rest. Vzz is the tensor's principal value of largest size. A coupling is the size of eQVzz/h, for the isotope's tabulated quadrupole moment Q (Stone, IAEA, INDC(NDS)-0833, 2021)."], "caution": "Some of these results are doubtful; see the notes after them.", "values": {"sites": {"Ru": {"Vzz_1e21_V_per_m2": -7.7, "asymmetry": 0.44, "isotope": "101Ru", "quadrupole_coupling_size_MHz": 85.6, "highest_NQR_line_MHz": 24.8}, "O": {"Vzz_1e21_V_per_m2": -3.82, "asymmetry": 0.77, "Vzz_axis": "at 90° to its shortest bond (to Ru)", "isotope": "17O", "quadrupole_coupling_size_MHz": 2.36, "highest_NQR_line_MHz": 0.649}, "F": {"Vzz_1e21_V_per_m2": -12.8, "asymmetry": 0.17}}}, "structure": {"cell": {"a": 4.648, "c": 6.301}, "sites": [["Ru", "4a", 0.0302, 0.0302, 0], ["O", "4a", 0.3208, 0.3208, 0], ["F", "4a", 0.708, 0.708, 0]], "relaxed_in": "r²SCAN", "starting_structure": "a calculated one from the Open Quantum Materials Database"}, "ground_state": {"method": "r²SCAN", "program": "dft", "energy_above_hull_meV_per_atom": 118, "magnetic_order": "none"}, "notes_on_the_results": {"notes": ["By Löwdin's projections in the DFT code, O's p orbital along the axis of Vzz holds 1.68 electrons, and the two across it 1.57 each on average. These counts move charge from anions to cations, so they compare only between sites with like neighbours, and to about 0.03 electron. In our tests an imbalance of under 0.2 electron followed the gradient poorly.", "At Ru and F, a coarser mesh of k-points may change the gradient by up to a quarter, or by 0.04 × 10²¹ V/m² where it is small.", "The remaining notes are on the crystal's structure and ground state.", "The ground state's bands, in r²SCAN, touch or overlap only slightly, and that functional can close a real gap."]}, "run_times": {"this_property": ["r²SCAN single point with electric field gradients (12 atoms, 1,372 k-points): 22 s on 4 vCPUs (Intel Xeon).", "r²SCAN single point with electric field gradients on a coarser k-mesh as a check (12 atoms, 640 k-points): 12 s on 4 vCPUs (AMD EPYC).", "r²SCAN single point (12 atoms, 640 k-points): 20 s on 4 vCPUs (AMD EPYC).", "Together these used 3.6 vCPU-minutes."]}}